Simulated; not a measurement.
{"formula": "Ba2MgUO6", "space_group": "Fm-3m", "property": "dielectric response", "method": {"name": "r²SCAN perturbation theory, at 0 K", "program": "dft", "known_error": "In our tests against measurements, in r²SCAN, electronic permittivities under 5, in transition metals' compounds, were typically 10% off (4 crystals), and static ones under 20 were 4% off (85, mostly measured at room temperature), but no tested crystal had Pa or a heavier actinide."}, "notes": ["The indices and the reflectance, at normal incidence, hold well below the gap and above the vibrations, and the polarisability is by Clausius and Mossotti's relation.", "Tensors have x along a and y in the plane of a and b, and a Born tensor is that of the atom at its site's listed position, with a row for each direction of the field.", "The listed frequencies are harmonic, at Γ and transverse, with each degenerate set given once, and a negative one is imaginary. Stability away from Γ wasn't calculated.", "The values leave out spin–orbit coupling.", "The remaining notes are on the crystal's structure and ground state.", "Where empty 5f levels set the gap, that in r²SCAN can be far narrower than a hybrid functional's, and we haven't tested it against measurement.", "With spin–orbit coupling a gap in r²SCAN is usually too narrow, so it needn't be nearer the real one than the gap without."], "caution": "Some of these results are doubtful; see the notes after them.", "values": {"static_permittivity": 18.3, "electronic_permittivity": 4.07, "ionic_permittivity": 14.3, "refractive_index": 2.02, "principal_refractive_indices": [2.016, 2.016, 2.016], "birefringence": 0.0, "reflectance_below_the_gap": 0.114, "electronic_polarisability_Å3_per_formula_unit": 17.8, "static_permittivity_tensor": [[18.3, 0, 0], [0, 18.3, 0], [0, 0, 18.3]], "electronic_permittivity_tensor": [[4.07, 0, 0], [0, 4.07, 0], [0, 0, 4.07]], "born_charges_e": [{"site": "Ba", "mean": 2.73}, {"site": "Mg", "mean": 2.85}, {"site": "U", "mean": 5.03}, {"site": "O", "mean": -2.22, "tensor": [[-3.3, 0, 0], [0, -1.68, 0], [0, 0, -1.68]]}], "infrared_active_frequencies_cm-1": [107, 269, 314, 568], "permittivity_that_each_adds": [8.4, 2.12, 2.62, 1.13], "other_optical_frequencies_cm-1": [-6, 101, 230, 344, 406, 751], "highest_polar_longitudinal_frequency_cm-1": 676}, "structure": {"cell": {"a": 8.391}, "sites": [["Ba", "8c", 0.25, 0.25, 0.25], ["Mg", "4a", 0, 0, 0], ["U", "4b", 0.5, 0.5, 0.5], ["O", "24e", 0.2518, 0, 0]], "relaxed_in": "r²SCAN", "starting_structure": "a calculated one from the Materials Project"}, "measured": ["The measured highest Raman-active phonon that isn't an LO mode is 753 cm⁻¹, by Raman scattering (Liegeois-Duyckaerts and Tarte, Spectrochimica Acta Part A, 1974).", "A measured frequency includes anharmonicity, which a harmonic one leaves out, and a mode that the measurement doesn't see can lie higher."], "ground_state": {"method": "r²SCAN", "program": "dft", "energy_above_hull_meV_per_atom": 0, "magnetic_order": "none"}, "notes_on_the_results": {"notes": ["Of the 14.3 that the ions add to the mean permittivity, 8.40 comes from the vibration at 107 cm⁻¹ (kinetic energy 56% Ba, 26% U and 16% O), 2.62 from that at 314 cm⁻¹ (90% Mg) and 2.12 from that at 269 cm⁻¹ (67% O and 28% U).", "The lowest optical vibration's kinetic energy is 100% O, and the highest one's 100% O.", "The lowest frequency is too near zero to tell whether the crystal would distort, since for such a vibration a real one under 32 cm⁻¹ can't be told from an imaginary one.", "The structure's symmetry forbids piezoelectricity."]}, "run_times": {"this_property": ["r²SCAN DFPT Γ-point phonons, permittivity and Born charges with their ground state (10 atoms, 5×5×5 k-mesh, 6×6×6 k-mesh for the field's response in a reduced basis, 10×10×10 k-mesh for the sum of the electric susceptibility): 1.8 min on 16 vCPUs (AMD EPYC)."]}}